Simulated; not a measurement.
{"formula": "Ba2Pd6InSb", "space_group": "R-3m", "property": "Mössbauer parameters", "of": {"nucleus": "121Sb"}, "method": {"name": "r²SCAN", "program": "dft", "known_error": "In our tests its isomer shifts missed 16 measured ones by 0.5 mm/s on average, and its quadrupole couplings missed 83 measured ones of various elements, three of them Sb's, by 10% in the median."}, "notes": ["The parameters are for atoms at rest. Velocities are for the γ ray of 37.13 keV. The coupling is eQVzz, for the ground level's tabulated quadrupole moment Q of −543 mb (Stone, IAEA, INDC(NDS)-0833, 2021).", "The isomer shift is against InSb, from the density at the nucleus by a straight line that is fitted to the measured shifts of 16 sites. In our tests that line put InSb itself at +0.47 mm/s, and not at zero. How well it ranks similar crystals hasn't been tested.", "Spin–orbit coupling is left out, which can move the gradients at and beside In and Sb. In our tests it moved some heavy elements' by next to nothing, and Bi's in Bi₂Se₃ by over half."], "values": {"sites": {"Sb": {"isomer_shift_mm_per_s": 2.61, "quadrupole_coupling_mm_per_s": -3.96, "Vzz_1e21_V_per_m2": 9.02, "asymmetry": 0, "Vzz_axis": "along c"}}}, "structure": {"cell": {"a": 6.934, "c": 17.783}, "sites": [["Ba", "6c", 0, 0, 0.2782], ["Pd", "18h", 0.1313, 0.8687, 0.1196], ["In", "3a", 0, 0, 0], ["Sb", "3b", 0, 0, 0.5]], "relaxed_in": "r²SCAN", "starting_structure": "a calculated one from the Alexandria database"}, "ground_state": {"method": "r²SCAN", "program": "dft", "energy_above_hull_meV_per_atom": 80, "magnetic_order": "none"}, "notes_on_the_results": {"notes": ["By Löwdin's projections, Sb's valence shell holds 1.45 s and 3.62 p electrons, of which the p orbital along the axis of Vzz holds 1.22 electrons, and the two across it 1.20 each on average. These counts move charge from anions to cations, so they compare only between sites with like neighbours, and to about 0.03 electron. In our tests an imbalance of under 0.2 electron followed the gradient poorly. In a few test crystals an s electron was worth about −19 mm/s of shift, and a p electron +1.", "The remaining notes are on the crystal's structure and ground state.", "The crystal's relaxation began in space group C2/m with 10 atoms in the primitive cell, and ended within 0.03 Å of the higher symmetry of space group R-3m."]}, "run_times": {"this_property": ["r²SCAN single point with electric field gradients, 2 runs (10 atoms): 17 s (9×9×9 k-mesh) and 48 s (12×12×12 k-mesh) on 16 vCPUs (AMD EPYC).", "r²SCAN single point (10 atoms, 7×7×7 k-mesh): 17 s on 16 vCPUs (AMD EPYC).", "Together these used 22 vCPU-minutes."]}}